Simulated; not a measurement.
{"material": "amorphous SiO₂/largely crystalline HfO₂ with an oxide layer of 75% B and 25% La", "family": "dipole layers between amorphous silica and largely crystalline hafnia", "design": {"dopant": "B", "codopant": "La", "share": 25}, "added_cations_1e14_per_cm2": {"B": 5.44, "La": 1.81}, "method": "Learned potentials made this structure. NEP89 quenched the two films, and PET-MAD relaxed them, and then, with every mass set to 25 u, melted the middle of the stack at 5000 K, held it at 3200 K for 4.5 ps, cooled it to 1400 K in 9 ps and then to 100 K, and relaxed it. r²SCAN at 500 eV (PAW, Γ point, dipole correction) then relaxed it for up to 12 steps, towards 0.12 eV/Å. Atoms tagged 0 stayed where the potentials put them, and those tagged 2 moved as one body. The undoped stacks' and crystalline oxides' values were calculated beforehand in the DFT code, with the same PAW files. A threshold shift is the vacuum step of a blank, which is the same stack with a layer of HfO₂, less this stack's.", "check_against_measurements": "This method missed its check: for six elements, differences between mean shifts were 0.32 V off, where 0.25 was allowed and predicting no change gives 0.44. That supports a large change's direction, and not its size. The other quantities are unchecked.", "limits": "There is no silicon channel, gate metal or fixed charge, and the layer was put at the interface by hand. The potentials have no explicit long-range electrostatics. PET-MAD's energies favour large dipoles more than r²SCAN's do, so it probably exaggerates differences between layers. The slab's free faces can set its gap. The melt's height is fixed by an assumed volume for each oxide, which the added thickness mostly repeats.", "note": "This is one small glass. Its step scatters from glass to glass by 0.6 to 1.2 V, depending on the layer, so only the mean of many is a prediction. A state's shares are as the DFT code divides it among the atoms, and another division would give other shares.", "zero_of_the_shifts": "The blank only adds HfO₂ to HfO₂, which should shift nothing, yet its vacuum step lies 0.26 ± 0.05 V from that of the stack with no layer, for an unknown cause. So the zero of these shifts is unsure by about that much, and those from the blank were mostly more negative than the measured ones.", "threshold_shift_of_all_cells_V": {"mean": -0.348, "standard_error": 0.078, "cells": 126, "mean_from_the_stack_with_no_layer": -0.085}, "r2SCAN": {"vacuum_step_hafnia_less_silica_eV": -1.163, "slab_gap_eV": 4.287, "highest_filled_state_shares": {"O": 0.94, "Si": 0.0, "Hf": 0.05, "B": 0.01, "La": 0.01}, "lowest_empty_state_shares": {"O": 0.39, "Si": 0.0, "Hf": 0.6, "B": 0.0, "La": 0.0}, "threshold_shift_V": -0.497, "largest_force_left_eV_per_angstrom": 0.141, "dopants": {"B": {"effective_coordination_number": 2.62, "oxygen_bond_angstrom": 1.331, "share_of_its_oxygens_on_Si": 0.2, "share_of_its_oxygens_on_Hf": 0.6}, "La": {"effective_coordination_number": 5.72, "oxygen_bond_angstrom": 2.452, "share_of_its_oxygens_on_Si": 0.08, "share_of_its_oxygens_on_Hf": 0.77}}, "Si_O_Si_bridges": 46, "oxygens_on_one_Si": 4, "O_O_bonds": 0}, "structure_from_the_learned_potentials": {"cell_angstrom": [10.5, 10.5, 29.0], "elements": "O O O O O O Si O O O O Si O Si O O O O O O Si Si O O O Si O O Si Si O O Si O O O Si Si O O O Si O Si O Si O O O O O Si Si Si O O Si Si O Si O Si O Si O O O Si O O O Si O Hf Hf O O Hf O Hf Hf O O Hf O O Hf O O O O O Hf Hf Hf O O O O O O Hf O Hf O O O Hf O Hf O Hf Hf Hf O O Hf O O O O O O Hf O O O O O O O O Hf O O O Hf Hf O O Hf Hf O O B La B B O O O O O O O B La O B B O O O O", "tags": "01110010100100101010101110010100001011001011010001100111001001001101110112221122112222222111111122212222122211122111112121111222112112212122211111111111111111111111", "positions_angstrom": [[5.513, 0.102, 5.67], [9.753, 0.666, 10.03], [10.37, 6.393, 12.245], [6.271, 7.045, 10.378], [1.048, 9.253, 6.434], [4.401, 6.578, 8.559], [4.321, 3.608, 9.789], [0.268, 1.223, 5.629], [6.471, 0.01, 10.226], [9.171, 1.807, 7.616], [7.974, 6.078, 5.501], [6.037, 2.4, 11.735], [6.774, 4.021, 6.48], [9.333, 6.546, 8.243], [8.31, 10.415, 12.143], [2.059, 8.61, 8.748], [9.919, 8.736, 11.068], [5.366, 3.629, 8.561], [9.309, 6.547, 9.845], [2.837, 3.448, 9.121], [5.129, 7.681, 9.452], [8.251, 4.642, 6.28], [4.371, 4.799, 10.938], [8.03, 7.151, 12.186], [6.028, 3.706, 12.665], [6.03, 10.327, 8.685], [4.247, 4.987, 6.517], [6.128, 8.877, 12.341], [10.263, 1.562, 8.768], [2.498, 8.568, 10.318], [8.074, 7.434, 7.688], [4.642, 2.486, 6.262], [9.298, 1.867, 5.995], [9.106, 3.44, 5.558], [0.35, 0.349, 12.502], [2.879, 0.58, 6.17], [6.729, 10.269, 11.82], [1.399, 6.006, 11.974], [4.71, 0.629, 8.144], [7.489, 8.835, 5.574], [2.952, 0.858, 13.2], [4.408, 0.924, 6.554], [1.996, 7.283, 11.155], [1.923, 0.724, 11.996], [7.22, 0.104, 7.631], [4.877, 4.849, 12.514], [5.75, 8.758, 8.447], [9.016, 5.047, 7.669], [2.831, 7.26, 6.613], [1.859, 2.108, 11.181], [2.149, 9.993, 10.97], [1.318, 0.357, 6.55], [1.547, 7.996, 7.34], [1.563, 3.344, 10.186], [1.98, 5.786, 13.46], [1.51, 4.722, 11.002], [7.268, 7.373, 6.255], [4.265, 6.544, 6.937], [8.0, 7.081, 18.168], [5.257, 3.793, 6.948], [1.049, 0.831, 8.087], [6.456, 7.333, 11.959], [5.643, 7.14, 6.294], [7.098, 10.354, 6.019], [4.818, 2.334, 10.689], [4.107, 8.465, 10.407], [0.276, 7.023, 7.623], [9.74, 10.306, 11.399], [5.521, 6.314, 12.784], [0.242, 3.011, 9.323], [8.124, 0.929, 5.357], [9.384, 7.214, 11.313], [0.637, 2.635, 18.282], [0.381, 1.905, 23.212], [0.381, 7.16, 23.21], [5.634, 3.058, 23.634], [1.813, 1.45, 15.899], [5.487, 3.146, 17.633], [9.135, 8.309, 23.635], [9.132, 9.745, 22.106], [0.19, 0.876, 19.395], [9.177, 10.05, 19.988], [2.126, 8.307, 23.636], [7.381, 7.161, 23.215], [7.38, 0.655, 21.626], [3.88, 0.655, 21.624], [2.131, 4.494, 22.113], [5.632, 8.309, 23.643], [9.132, 5.867, 23.584], [3.234, 2.184, 18.676], [5.704, 9.914, 20.035], [0.555, 10.269, 17.797], [3.608, 0.642, 15.091], [1.959, 8.798, 18.398], [7.388, 0.447, 19.495], [9.198, 4.895, 19.92], [7.384, 3.382, 21.819], [3.881, 5.907, 21.628], [0.384, 5.898, 21.631], [9.1, 2.747, 16.27], [0.383, 3.372, 21.821], [3.88, 7.158, 23.215], [5.628, 0.617, 23.58], [2.13, 9.742, 22.105], [7.277, 4.29, 18.058], [0.381, 8.622, 21.812], [2.134, 5.865, 23.585], [5.633, 4.498, 22.109], [2.292, 9.455, 15.02], [4.036, 0.638, 19.498], [5.423, 6.886, 18.989], [5.631, 9.746, 22.111], [9.135, 4.496, 22.112], [7.152, 5.808, 19.412], [5.551, 4.539, 20.023], [2.2, 4.337, 15.393], [2.377, 3.056, 17.0], [3.733, 9.811, 18.068], [2.129, 3.054, 23.642], [7.217, 10.097, 17.642], [3.882, 3.38, 21.824], [9.587, 3.465, 11.963], [2.068, 4.683, 19.978], [3.896, 5.637, 19.44], [2.437, 7.146, 19.456], [9.13, 0.615, 23.579], [3.882, 8.629, 21.826], [0.38, 0.648, 21.627], [8.838, 1.927, 19.153], [6.722, 2.452, 16.206], [7.38, 5.908, 21.631], [8.695, 8.949, 16.163], [9.574, 7.197, 16.954], [9.132, 3.057, 23.638], [5.629, 5.867, 23.583], [4.169, 2.288, 16.247], [7.382, 1.911, 23.208], [0.584, 5.978, 19.539], [7.38, 8.629, 21.824], [2.13, 0.612, 23.577], [3.88, 1.907, 23.209], [9.317, 3.62, 18.066], [2.044, 10.191, 19.975], [10.442, 5.333, 17.675], [7.987, 10.043, 16.528], [5.372, 8.384, 17.036], [7.265, 6.115, 15.647], [7.966, 2.027, 16.06], [8.528, 5.994, 15.571], [3.835, 4.404, 13.652], [5.046, 9.93, 15.452], [6.047, 1.028, 12.579], [5.833, 1.755, 19.009], [0.142, 7.74, 18.623], [2.802, 7.826, 16.709], [2.64, 4.826, 14.227], [0.141, 0.025, 15.366], [8.225, 0.66, 15.725], [8.568, 3.059, 11.435], [1.973, 8.342, 15.754], [6.039, 6.335, 15.753], [0.622, 8.043, 15.792], [3.933, 4.536, 17.741], [7.473, 2.574, 10.903]]}, "structure_after_r2SCAN": {"cell_angstrom": [10.5, 10.5, 29.0], "elements": "O O O O O O Si O O O O Si O Si O O O O O O Si Si O O O Si O O Si Si O O Si O O O Si Si O O O Si O Si O Si O O O O O Si Si Si O O Si Si O Si O Si O Si O O O Si O O O Si O Hf Hf O O Hf O Hf Hf O O Hf O O Hf O O O O O Hf Hf Hf O O O O O O Hf O Hf O O O Hf O Hf O Hf Hf Hf O O Hf O O O O O O Hf O O O O O O O O Hf O O O Hf Hf O O Hf Hf O O B La B B O O O O O O O B La O B B O O O O", "tags": "01110010100100101010101110010100001011001011010001100111001001001101110112221122112222222111111122212222122211122111112121111222112112212122211111111111111111111111", "positions_angstrom": [[5.513, 0.102, 5.67], [9.681, 0.633, 9.959], [10.326, 6.377, 12.227], [6.26, 7.052, 10.377], [1.048, 9.253, 6.434], [4.401, 6.578, 8.559], [4.322, 3.612, 9.789], [0.268, 1.223, 5.629], [6.469, 0.027, 10.223], [9.171, 1.807, 7.616], [7.974, 6.078, 5.501], [6.057, 2.45, 11.762], [6.774, 4.021, 6.48], [9.333, 6.546, 8.243], [8.303, 10.414, 12.135], [2.059, 8.61, 8.748], [9.856, 8.713, 11.02], [5.366, 3.629, 8.561], [9.277, 6.516, 9.84], [2.837, 3.448, 9.121], [5.12, 7.686, 9.452], [8.251, 4.642, 6.28], [4.344, 4.821, 10.913], [7.99, 7.136, 12.19], [6.006, 3.772, 12.669], [6.03, 10.327, 8.685], [4.247, 4.987, 6.517], [6.116, 8.897, 12.331], [10.263, 1.562, 8.768], [2.498, 8.595, 10.301], [8.074, 7.434, 7.688], [4.642, 2.486, 6.262], [9.298, 1.867, 5.995], [9.106, 3.44, 5.558], [0.318, 0.348, 12.379], [2.879, 0.58, 6.17], [6.706, 10.296, 11.824], [1.362, 6.049, 11.909], [4.71, 0.629, 8.144], [7.489, 8.835, 5.574], [2.922, 0.8, 13.14], [4.408, 0.924, 6.554], [1.917, 7.331, 11.096], [1.906, 0.732, 11.942], [7.22, 0.104, 7.631], [4.813, 4.87, 12.499], [5.75, 8.758, 8.447], [9.016, 5.047, 7.669], [2.831, 7.26, 6.613], [1.873, 2.142, 11.177], [2.142, 10.038, 10.881], [1.318, 0.357, 6.55], [1.547, 7.996, 7.34], [1.559, 3.357, 10.176], [2.036, 5.892, 13.35], [1.451, 4.752, 10.953], [7.268, 7.373, 6.255], [4.265, 6.544, 6.937], [7.453, 6.915, 17.609], [5.257, 3.793, 6.948], [1.049, 0.831, 8.087], [6.418, 7.349, 11.959], [5.643, 7.14, 6.294], [7.098, 10.354, 6.019], [4.862, 2.362, 10.692], [4.099, 8.457, 10.416], [0.276, 7.023, 7.623], [9.694, 10.283, 11.32], [5.444, 6.348, 12.766], [0.222, 3.003, 9.343], [8.124, 0.929, 5.357], [9.33, 7.196, 11.303], [0.067, 2.457, 17.812], [-0.171, 1.689, 22.634], [-0.17, 6.944, 22.632], [5.082, 2.842, 23.055], [1.315, 1.316, 15.513], [5.032, 3.051, 17.263], [8.583, 8.094, 23.057], [8.58, 9.529, 21.528], [-0.387, 0.687, 18.863], [8.613, 9.846, 19.435], [1.575, 8.092, 23.058], [6.829, 6.945, 22.637], [6.829, 0.44, 21.047], [3.329, 0.44, 21.045], [1.58, 4.278, 21.535], [5.08, 8.093, 23.064], [8.58, 5.651, 23.005], [2.581, 2.052, 18.4], [5.126, 9.672, 19.422], [-0.038, 10.092, 17.268], [3.238, 0.306, 15.061], [1.365, 8.601, 17.77], [6.824, 0.233, 18.922], [8.66, 4.708, 19.364], [6.833, 3.166, 21.24], [3.33, 5.691, 21.05], [-0.167, 5.682, 21.052], [8.6, 2.525, 15.703], [-0.169, 3.157, 21.243], [3.329, 6.942, 22.636], [5.077, 0.402, 23.002], [1.579, 9.527, 21.527], [6.807, 4.163, 17.516], [-0.17, 8.406, 21.234], [1.582, 5.649, 23.006], [5.081, 4.282, 21.531], [1.827, 9.272, 14.575], [3.455, 0.443, 18.911], [4.902, 6.729, 18.572], [5.079, 9.53, 21.533], [8.583, 4.28, 21.534], [6.64, 5.65, 18.882], [5.03, 4.319, 19.415], [1.852, 4.185, 15.041], [1.876, 2.886, 16.635], [3.077, 9.838, 17.25], [1.578, 2.839, 23.063], [6.726, 9.862, 17.094], [3.33, 3.165, 21.246], [9.681, 3.15, 12.194], [1.518, 4.516, 19.404], [3.341, 5.492, 18.916], [1.885, 6.99, 18.875], [8.579, 0.399, 23.001], [3.331, 8.413, 21.248], [-0.171, 0.433, 21.049], [8.262, 1.716, 18.567], [6.226, 2.215, 15.853], [6.829, 5.692, 21.053], [8.121, 8.709, 15.541], [9.029, 7.016, 16.366], [8.58, 2.841, 23.06], [5.078, 5.651, 23.005], [3.695, 2.05, 16.036], [6.83, 1.696, 22.63], [0.031, 5.801, 18.97], [6.829, 8.414, 21.246], [1.578, 0.397, 22.999], [3.329, 1.692, 22.631], [8.79, 3.424, 17.497], [1.53, 9.908, 19.385], [9.906, 5.138, 17.115], [7.445, 9.813, 15.941], [4.926, 8.118, 16.605], [6.716, 5.74, 15.304], [7.448, 1.802, 15.573], [7.969, 5.712, 15.079], [3.738, 4.349, 13.57], [4.765, 9.643, 15.034], [6.073, 1.071, 12.588], [5.262, 1.559, 18.547], [-0.427, 7.552, 18.053], [2.344, 7.568, 16.185], [2.504, 4.775, 14.053], [-0.335, -0.021, 14.894], [7.696, 0.452, 15.188], [8.638, 2.942, 11.601], [1.507, 8.13, 15.25], [5.499, 5.921, 15.528], [0.146, 7.869, 15.342], [3.416, 4.364, 17.271], [7.526, 2.633, 10.985]]}, "run_times": ["melt and quench of 2 cells with the learned potential PET-MAD, 64 runs (164 atoms): 2,804 to 8,060 s each on 4 vCPUs (AMD EPYC, Intel Xeon).", "r²SCAN relaxation, 128 runs (164 atoms): 140 to 1,223 s each on 16 vCPUs (AMD EPYC, Intel Xeon).", "HSE06 single point, 4 runs (164 atoms): 433 to 554 s each on 16 vCPUs (AMD EPYC)."]}